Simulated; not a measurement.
{"formula": "Fr2PaBr6", "space_group": "Fm-3m", "property": "Bader charges", "method": {"name": "r²SCAN+rVV10, with Bader's analysis of the density", "program": "our DFT code", "known_error": "In our tests on over 100 crystals, our DFT code's and VASP's mean charges of an element differed by 0.01 e in the median, and by about 0.3 e at most, in perchlorates, where our DFT code's match a calculation with all the electrons."}, "notes": ["A Bader charge is not an oxidation state: in a salt it's usually smaller, and in an alloy it also counts how the atoms share the space.", "Our own script averages the atoms' charges, and gives any maximum of the density on a bond between two like atoms of a non-metal or metalloid to those atoms.", "The values leave out spin–orbit coupling.", "The remaining notes are on the crystal's structure and ground state.", "Nearly all the compounds of Fr from which the hull is built are copies of like elements' compounds, so a missing competing phase is likelier than usual.", "Few compounds of Pa have been made, so a missing competing phase is likelier than usual.", "A partly filled 5f shell has several states in r²SCAN, and a calculation can end in one that is up to 0.1 eV per atom above the lowest, with another gap and another ranking of the magnetic orders.", "r²SCAN puts the filled 5f levels of protactinium too high and the empty ones too low, so the real gap may be much wider than r²SCAN's, as it was by 1.5 to 2 eV in our tests of three dioxides.", "With spin–orbit coupling a gap in r²SCAN+rVV10 is usually too narrow, so it needn't be nearer the real one than the gap without.", "r²SCAN+rVV10 can choose the wrong magnetic order, or give one to a crystal that really has none."], "caution": "The crystal's structure or ground state is in some doubt; see the notes after the results.", "structure": {"cell": {"a": 11.131}, "sites": [["Fr", "8c", 0.25, 0.25, 0.25], ["Pa", "4a", 0, 0, 0], ["Br", "24e", 0.2513, 0, 0]], "relaxed_in": "r²SCAN+rVV10", "starting_structure": "a guess, made by putting other elements into another crystal's structure, with its cell estimated from like compounds, by learned potentials and a fit to DFT's volumes"}, "values": {"mean_charges_e": {"Fr": 0.87, "Pa": 2.29, "Br": -0.67}, "mean_basin_volumes_Å3": {"Fr": 43.2, "Pa": 20.3, "Br": 39.6}}, "ground_state": {"method": "r²SCAN+rVV10", "program": "our DFT code", "energy_above_hull_meV_per_atom": 0, "magnetic_order": "ferromagnetic", "kind_of_order_is_decided_in_this_method": false}, "notes_on_the_results": {"notes": ["The remaining notes are on the crystal's structure and ground state.", "The ground state's moments on protactinium are the spins alone, without the orbital moments that spin–orbit coupling brings. The real moments on protactinium, and their order, may be quite different, or they may vanish.", "The magnetic order is undecided, since the lowest states are too close to rank with confidence. The spins lie 7.9 Å or more apart and hardly couple, so they would be paramagnetic at all but the lowest temperatures.", "The gap depends on the order: in r²SCAN+rVV10 and on the same k-points, another state, with opposed spins and no net moment, has a gap that is 0.05 eV wider."]}, "run_times": {"this_property": ["Our DFT code, r²SCAN+rVV10 single point with Bader charges (9 atoms, 128 k-points, spin-polarised): 56 s on 4 vCPUs (Intel Xeon)."]}}